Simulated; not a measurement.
{"formula": "MnNbF6", "space_group": "Fm-3m", "property": "quasiparticle band gap", "method": {"name": "G₀W₀ from r²SCAN, without phonons or spin–orbit coupling, but for the values that name the coupling", "program": "VASP 6.6.1", "known_error": "In our tests on 16 magnetic insulators of 3d metals, G₀W₀ from r²SCAN missed the measured gap, mostly an optical one, by 0.35 eV on average and by 1.1 at worst, and was usually too narrow."}, "notes": ["The d orbitals of Mn are filled as in the ground state, but neither r²SCAN nor G₀W₀ has a U.", "Whether the gap is direct is judged in the zone of the magnetic cell, which is twice as large as the crystal's primitive cell and folds its bands.", "Excitations within a partly filled d shell can absorb light far below this gap.", "VASP gives the quasiparticle levels, in the ground state's magnetic order, and our own scripts extrapolate them in k-points and basis and interpolate them between k-points.", "The remaining notes are on the crystal's structure and ground state.", "r²SCAN+U can choose the wrong magnetic order, or give one to a crystal that really has none."], "caution": "Some of these results are doubtful; see the notes after them.", "values": {"band_gap_eV": 3.64, "gap_type": "direct, or nearly so", "least_direct_gap_eV": 3.64, "numerical_error_eV": 0.11, "band_gap_with_spin_orbit_eV": 3.57, "band_gap_in_r²SCAN_eV": 0.65, "quasiparticle_weight_at_valence_top": 0.78, "quasiparticle_weight_at_conduction_bottom": 0.78}, "structure": {"cell": {"a": 8.183}, "sites": [["Mn", "4a", 0, 0, 0], ["Nb", "4b", 0.5, 0.5, 0.5], ["F", "24e", 0.2576, 0, 0]], "relaxed_in": "r²SCAN+U (U = 1.7 eV on Mn)", "starting_structure": "a calculated one from the Materials Cloud three-dimensional crystals database, as copied in the data set Massive Atomic Diversity"}, "ground_state": {"method": "r²SCAN+U", "program": "our DFT code", "energy_above_hull_meV_per_atom": 7, "band_gap_eV": 0.68, "magnetic_order": "antiferromagnetic"}, "notes_on_the_results": {"notes": ["Other k-points, in another valley or along a flat band, lie so near an edge in energy that whether the gap is direct is too close to tell.", "By their charge within the atoms' spheres, the states at the top are 64% Nb d and 18% F p, and those at the bottom 66% Nb d and 13% F p. In these runs r²SCAN's own gap is 0.65 eV. The electrons' permittivity ε∞, in the RPA on r²SCAN's orbitals, is 2.2 on the finest mesh. The quasiparticles' weights Z are 0.78 at the top and 0.78 at the bottom.", "Convergence: meshes of 2, 8 and 18 k-points, with the screening and the empty bands cut off at 100 eV, put the two edge states 3.83 eV apart. Extrapolating the mesh changes that by −0.02 eV, and extrapolating the basis by −0.17 eV. These steps are numerical, and only their sum is G₀W₀'s gap. The basis's effect was found on a coarse mesh, with cutoffs of up to 320 eV, and carried to these states by a fit on their orbitals. The gap's numerical error is about ±0.11 eV, mostly from the basis.", "With spin–orbit coupling and the spins along c, the gap is 3.57 eV. The shifts are those of like states in self-consistent r²SCAN+U, at the edges' k-points and others near them in energy. That run has a U of 4 eV, starts from the collinear filling of the d orbitals, and tries no other.", "The remaining notes are on the crystal's structure and ground state.", "The crystal lies 7 meV per atom above another structure of this formula, a measured one (COD 1507759) in space group R-3.", "In its magnetic order, a distortion strains the crystal by up to 0.2% and shifts atoms by up to 0.05 Å, which is averaged out in the structure that is given."]}, "run_times": {"this_property": ["Our DFT code, r²SCAN+U single point with band energies (16 atoms, 150 k-points, bands at 4 k-points, spin-polarised): 8 s on 16 vCPUs (AMD EPYC)."]}}